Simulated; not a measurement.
{"formula": "Ir4InSn6", "space_group": "I-42m", "property": "Mössbauer parameters", "of": {"nucleus": "119Sn"}, "method": {"name": "r²SCAN", "program": "dft", "known_error": "In our tests its isomer shifts missed 27 measured ones by 0.12 mm/s on average, and its splittings were typically a quarter off, and too large for tin(II)."}, "notes": ["The parameters are for atoms at rest. Velocities are for the γ ray of 23.87 keV. The splitting has the sign of eQVzz, for the excited level's tabulated quadrupole moment Q of −132 mb (Stone, IAEA, INDC(NDS)-0833, 2021). A site's number counts its element's sites in the structure's order.", "The isomer shift is against CaSnO₃ or SnO₂, from the density at the nucleus by a straight line that is fitted to the measured shifts of 27 sites. How well it ranks similar crystals hasn't been tested.", "Spin–orbit coupling is left out, which can move the gradients at and beside Ir, In and Sn. In our tests it moved some heavy elements' by next to nothing, and Bi's in Bi₂Se₃ by over half.", "Where the asymmetry is near 1, the signs and Vzz's axis say little."], "structure": {"cell": {"a": 6.956, "c": 9.723}, "sites": [["Ir", "8i", 0.1907, 0.1907, 0.4231], ["In", "2a", 0, 0, 0], ["Sn", "4c", 0, 0.5, 0], ["Sn", "8i", 0.1559, 0.1559, 0.7056]], "relaxed_in": "r²SCAN", "starting_structure": "a calculated one from the Alexandria database"}, "values": {"sites": {"Sn1": {"isomer_shift_mm_per_s": 1.79, "quadrupole_splitting_mm_per_s": -2.47, "Vzz_1e21_V_per_m2": 26.0, "asymmetry": 0.96, "Vzz_axis": "along c"}, "Sn2": {"isomer_shift_mm_per_s": 1.79, "quadrupole_splitting_mm_per_s": 1.86, "Vzz_1e21_V_per_m2": -22.3, "asymmetry": 0.21, "Vzz_axis": "towards a neighbouring Ir"}}, "mean_isomer_shift_mm_per_s": 1.79}, "ground_state": {"method": "r²SCAN", "program": "dft", "energy_above_hull_meV_per_atom": 80, "magnetic_order": "none"}, "notes_on_the_results": {"notes": ["By Löwdin's projections, Sn1's valence shell holds 1.40 s and 2.51 p electrons, of which the p orbital along the axis of Vzz holds 0.67 electrons, and the two across it 0.92 each on average; Sn2's valence shell holds 1.42 s and 2.58 p electrons, of which the p orbital along the axis of Vzz holds 1.00 electrons, and the two across it 0.79 each on average. These counts move charge from anions to cations, so they compare only between sites with like neighbours, and to about 0.03 electron. In our tests such counts followed large changes of a gradient, but not always those of about 10%. In a few test crystals an s electron was worth about +3.6 mm/s of shift, and a p electron −0.4."]}, "run_times": {"this_property": ["r²SCAN single point with electric field gradients (11 atoms, 9×9×9 k-mesh): 17 s on 16 vCPUs (AMD EPYC).", "r²SCAN single point with electric field gradients (11 atoms, 7×7×7 k-mesh): 29 s on 4 vCPUs (Intel Xeon).", "r²SCAN single point (11 atoms, 7×7×7 k-mesh): 45 s on 4 vCPUs (Intel Xeon).", "Together these used 9.5 vCPU-minutes."]}}